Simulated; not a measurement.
{"formula": "Ba3Au4Ga4", "space_group": "Immm", "property": "plasma frequency and Fermi velocity", "method": {"name": "r²SCAN", "program": "The DFT code and BoltzTraP2 26.3.1", "known_error": "In our tests on 28 metals, its plasma frequencies missed the measured ones by 13% in the median and were mostly too high, most of all in the magnets Fe and FeSn, at 1.7 and 2.6 times the measured."}, "notes": ["BoltzTraP2 interpolated the bands from 2323 irreducible k-points. The sums over the Fermi surface are at 300 K, without spin–orbit coupling. The plasma frequency is Drude's, unscreened. All electrons are taken to have one mean free path λ, which isn't calculated. Correlations that make electrons heavier are left out."], "structure": {"cell": {"a": 4.597, "b": 4.628, "c": 26.705}, "sites": [["Ba", "2a", 0, 0, 0], ["Ba", "4j", 0.5, 0, 0.3496], ["Au", "4i", 0, 0, 0.4455], ["Au", "4j", 0.5, 0, 0.1991], ["Ga", "4i", 0, 0, 0.2499], ["Ga", "4j", 0.5, 0, 0.1012]], "relaxed_in": "r²SCAN", "starting_structure": "a calculated one from the Alexandria database"}, "values": {"plasma_frequency_eV": 3.56, "rms_fermi_velocity_1e5_m_per_s": 4.43, "resistivity_times_mean_free_path_1e-16_ohm_m2": 18.8, "lowest_plasma_frequency_eV": 2.49, "highest_plasma_frequency_eV": 4.04, "resistivity_times_mean_free_path_along_best_axis_1e-16_ohm_m2": 14.8, "resistivity_times_mean_free_path_along_worst_axis_1e-16_ohm_m2": 39.8}, "ground_state": {"method": "r²SCAN", "program": "dft", "energy_above_hull_meV_per_atom": 39, "magnetic_order": "none"}, "notes_on_the_results": {"notes": ["The plasma frequency is 4.04 eV along b, 3.95 along a and 2.49 along c, with a root mean square of 3.56. On their own k-mesh, these sums have 0.64 states per eV and atom at the Fermi level.", "The resistivity times λ is 14.8 × 10⁻¹⁶ Ω m² along b, 14.9 along a and 39.8 along c, with a harmonic mean of 18.8."]}, "run_times": {"this_property": ["r²SCAN single point with band energies, 10 runs (11 atoms, 144 k-points): from 11 s (bands at 57 k-points) to 78 s (bands at 1,162 k-points) on 16 vCPUs (AMD EPYC), summing to 7.1 min.", "BoltzTraP2, band interpolation and Boltzmann transport, 5 runs (11 atoms, 9 bands): from 4 s (57 irreducible k-points) to 33 s (2,323 irreducible k-points) on 4 vCPUs (AMD EPYC), summing to 53 s.", "Together these used 2.0 vCPU-hours."]}}